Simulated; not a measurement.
{"formula": "InAl7N8", "space_group": "Cm", "property": "a dopant's or impurity's charge states, levels and formation energy", "of": {"defect": "interstitial Fe"}, "series": ["Guests between the atoms in InAl7N8 (Cm)", "Fe between the atoms in different crystals"], "results": {"r²SCAN": {"method": {"name": "r²SCAN supercell at one k-point, searched from several starting structures in PBEsol, with more supplied afterwards, corrected for its size, and set against HSE06's band edges, with the energies of the states that are stable or nearly so from a larger supercell of 128 atoms", "program": "VASP 6.6.1 for the supercells and the alignment of the band edges, and our DFT code for the host's permittivities, gap in HSE06 and competing phases, with our own scripts for the search, the relaxations and the size correction", "known_error": "As it's run here, against 10 measured levels of interstitials (all in Si or Ge), this method was 0.08 eV off on average, or 7% of the gap (18% at worst), where guessing mid-gap is 27% off. Any that it didn't find in the gap (2) count as at its edge. That passed our mark. The tests of the method as it's run here weren't blind: the calculation, and our rules for which values count, were refined after results on those cases had been seen, though nothing was fitted to them. Formation energies were checked only for 8 interstitial 3d metals in Si, and were 0.43 eV (16%) from measured ones on average, and mostly too low.", "formation_energies": "They are VASP's, all lowered by 0.04 eV, which is our DFT code's difference from it on single points at a charge of +2, each with its own elements. That is because VASP's PAW files here are lighter."}, "values": {"host_band_gap_in_HSE06_eV": 4.53, "stable_charges": [3, 2, 1, 0], "transition_levels": [{"charges": "+3/+2", "above_valence_band_eV": 0.43, "below_conduction_band_eV": 4.1}, {"charges": "+2/+1", "above_valence_band_eV": 2.42, "below_conduction_band_eV": 2.11}, {"charges": "+1/0", "above_valence_band_eV": 3.76, "below_conduction_band_eV": 0.77}], "formation_energy_with_fermi_level_at_valence_band_top_eV": {"+4": 0.27, "+3": -0.34, "+2": 0.09, "+1": 2.51, "0": 6.27, "-1": 11.06, "-2": 16.21}, "formation_energy_with_fermi_level_in_mid_gap_eV": 4.62, "growth_for_these_energies": {"chemical_potentials_from_elements_at_0_K_eV": {"Fe": -0.11}, "in_equilibrium_with": ["the phases into which the crystal would decompose, in its place", "elemental In", "solid InN from the Materials Project", "solid FeN from the Materials Project"]}, "unpaired_electrons": {"+3": 1, "+2": 4, "+1": 3, "0": 2}, "capture_of_a_carrier": {"charge_before": 1, "captures": "hole", "zero_phonon_line_eV": 2.42, "relaxation_energy_eV": 0.68, "mean_phonon_energy_meV": 79, "huang_rhys_factor": 8.5, "classical_barrier_to_nonradiative_capture_eV": 1.12, "emission_peak_if_radiative_eV": 1.74, "emission_width_at_300_K_eV": 0.57}}, "bader_charges": {"method": "Bader's partition of r²SCAN's density in our DFT code, on VASP's structures and spins, in units of e. They are usually much smaller than formal charges.", "by_the_cell's_charge": {"+3": {"guest": 1.03, "nearest_neighbours": [{"element": "Al", "count": 3, "mean_charge": 2.49, "in_the_perfect_crystal": 2.5}, {"element": "N", "count": 6, "mean_charge": -2.17, "in_the_perfect_crystal": -2.34}]}, "+2": {"guest": 0.95, "nearest_neighbours": [{"element": "N", "count": 3, "mean_charge": -2.19, "in_the_perfect_crystal": -2.34}]}, "+1": {"guest": 0.45, "nearest_neighbours": [{"element": "Al", "count": 3, "mean_charge": 2.49, "in_the_perfect_crystal": 2.5}, {"element": "N", "count": 5, "mean_charge": -2.32, "in_the_perfect_crystal": -2.4}]}, "0": {"guest": -0.19, "nearest_neighbours": [{"element": "Al", "count": 2, "mean_charge": 2.45, "in_the_perfect_crystal": 2.5}, {"element": "N", "count": 2, "mean_charge": -2.28, "in_the_perfect_crystal": -2.49}]}}}, "second_code": {"method": "Our DFT code repeated the stable states in r²SCAN as single points on VASP's structures and spins, with its own PAW files and its own energies of the elements. It then searched each for a lower electronic state, with the spin free and the atoms held. The structures, the band edges, any change in a larger supercell and any hydrogen-like estimate are taken from the first calculation, so those aren't checked.", "levels_above_valence_band": {"(+3/+2)": {"VASP_eV": 0.43, "dft_eV": 0.53, "difference_as_percent_of_the_gap": 2.1}, "(+2/+1)": {"VASP_eV": 2.42, "dft_eV": 2.44, "difference_as_percent_of_the_gap": 0.3}, "(+1/0)": {"VASP_eV": 3.76, "dft_eV": 3.74, "difference_as_percent_of_the_gap": -0.3}}, "formation_energy_from_the_elements_in_mid_gap": {"VASP_eV": 4.55, "dft_eV": 4.51, "difference_as_percent": -0.9}, "search_by_charge": {"+3": "It found no state more than 0.05 eV lower.", "+2": "It found no state more than 0.05 eV lower.", "+1": "It found no state more than 0.05 eV lower.", "0": "It found no state more than 0.05 eV lower."}}}, "HSE06": {"method": {"name": "HSE06 supercell at one k-point, with the atoms relaxed from where r²SCAN left them after a search in PBEsol, and also from where the other hybrid did, and from the structures that were supplied afterwards, and corrected for its size, with r²SCAN's changes of energy in a larger supercell of 128 atoms", "program": "Our DFT code, after the semilocal runs in VASP 6.6.1, with our own scripts for the search, the relaxations and the size correction", "known_error": "As it's run here, against 9 measured levels of interstitials (all in Si or Ge), this method was 0.13 eV off on average, or 12% of the gap (28% at worst), where guessing mid-gap is 26% off. Any that it didn't find in the gap (2) count as at its edge. That missed our pass mark, since it lacked over a fifth of the levels. It gave no value for 1 more. The tests of the method as it's run here weren't blind: the calculation, and our rules for which values count, were refined after results on those cases had been seen, though nothing was fitted to them."}, "values": {"host_band_gap_eV": 4.54, "stable_charges": [2, 1, 0], "transition_levels": [{"charges": "+2/+1", "above_valence_band_eV": 2.46, "below_conduction_band_eV": 2.08}, {"charges": "+1/0", "above_valence_band_eV": 4.04, "below_conduction_band_eV": 0.5}], "capture_of_a_carrier": {"charge_before": 1, "captures": "hole", "zero_phonon_line_eV": 2.46, "relaxation_energy_eV": 0.71, "mean_phonon_energy_meV": 82, "huang_rhys_factor": 8.6, "classical_barrier_to_nonradiative_capture_eV": 1.09, "emission_peak_if_radiative_eV": 1.76, "emission_width_at_300_K_eV": 0.59}}}, "DD-RSH-CAM": {"method": {"name": "DD-RSH-CAM supercell at one k-point, with the atoms relaxed from where r²SCAN left them after a search in PBEsol, and also from where the other hybrid did, and from the structures that were supplied afterwards, and corrected for its size, with r²SCAN's changes of energy in a larger supercell of 128 atoms", "program": "Our DFT code, after the semilocal runs in VASP 6.6.1, with our own scripts for the search, the relaxations and the size correction", "known_error": "As it's run here, against 9 measured levels of interstitials (all in Si or Ge), this method was 0.23 eV off on average, or 20% of the gap (54% at worst), and mostly too high, where guessing mid-gap is 26% off. Any that it didn't find in the gap (2) count as at its edge. That missed our pass mark, since it lacked over a fifth of the levels. It gave no value for 1 more. The tests of the method as it's run here weren't blind: the calculation, and our rules for which values count, were refined after results on those cases had been seen, though nothing was fitted to them."}, "values": {"host_band_gap_eV": 5.22, "stable_charges": [3, 2, 1, 0], "further_charges_may_be_stable": true, "transition_levels": [{"charges": "+3/+2", "above_valence_band_eV": 0.12, "below_conduction_band_eV": 5.09}, {"charges": "+2/+1", "above_valence_band_eV": 3.66, "below_conduction_band_eV": 1.56}, {"charges": "+1/0", "above_valence_band_eV": null, "below_conduction_band_eV": null}], "capture_of_a_carrier": {"charge_before": 1, "captures": "hole", "zero_phonon_line_eV": 3.66, "relaxation_energy_eV": 0.79, "mean_phonon_energy_meV": 83, "huang_rhys_factor": 9.6, "classical_barrier_to_nonradiative_capture_eV": 2.59, "emission_peak_if_radiative_eV": 2.87, "emission_width_at_300_K_eV": 0.63}}}}, "agreement": "The functionals r²SCAN, HSE06 and DD-RSH-CAM agree that this defect can turn positive (a donor level), but not on its charges: in r²SCAN and DD-RSH-CAM it is stable at a charge of +3, +2, +1 and 0; in HSE06 at +2, +1 and 0. A level counts here however deep it is, and needn't dope the crystal. Further charges may be stable in DD-RSH-CAM. Of the levels that can be compared, (+2/+1) differs most: r²SCAN, HSE06 and DD-RSH-CAM put it 53%, 54% and 70% of the way up their gaps, and differ by 17% of the gap. Levels that aren't settled in DD-RSH-CAM are left out of this comparison, and may differ more. These results aren't independent: they share the structures that were supplied, the hybrids otherwise start from r²SCAN's structures and spins, or from each other's, and try no other charge, and r²SCAN takes HSE06's band edges. At a charge of +3 their spins differ, with a net moment of 1 μB in r²SCAN, 1 μB in HSE06 and 5 μB in DD-RSH-CAM.", "formation_energy_from_the_elements_in_mid_gap": {"about": "The guest comes from its element at 0 K, and any atom that it replaces returns to its own, so no compound limits their chemical potentials. The Fermi level is in the middle of HSE06's gap, and each method has its own lowest charge there. The elements have r²SCAN's structures and magnetic orders in each method, but for weak moments and moves worth under 0.05 eV, and any change that r²SCAN found in a larger supercell is added in each. Unless it's noted otherwise, the r²SCAN and rev-vdW-DF2 values are VASP's, shifted by our DFT code's difference from it on single points in r²SCAN. The HSE06 value comes from the same code and supercells as its levels, with no dispersion forces. The rev-vdW-DF2 value comes from single points in VASP on r²SCAN's structures and spins, at each charge within 0.5 eV of the lowest in r²SCAN. HSE06's and rev-vdW-DF2's formation energies haven't been checked against measurements. The charge in mid-gap is +2 in r²SCAN, +2 in HSE06, +1 in rev-vdW-DF2. HSE06's value rests on elemental Fe, and a hybrid is poorly suited to a magnetic metal.", "r²SCAN": {"program": "VASP, shifted towards our DFT code", "charge": 2, "energy_eV": 4.51}, "HSE06": {"program": "our DFT code", "charge": 2, "energy_eV": 3.87, "by_charge_with_fermi_level_at_valence_band_top_eV": {"+2": -0.67, "+1": 1.79, "0": 5.82}}, "rev-vdW-DF2": {"program": "VASP, shifted towards our DFT code", "charge": 1, "energy_eV": 5.05}, "agreement": {"on_the_sign": "they agree", "spread_eV": 1.18, "spread_as_percent_of_the_mean_size": 26}}, "explaining_quantities": {"about": "These are for the first supercell, and the charges that came out stable, except those whose energy is only an estimate. Each functional relaxes from the last one's structure, and stops once it's predicted to gain under 8 meV more (16 in r²SCAN, after its first step), so distances may be a few hundredths of an Å off its own minimum, or still the last one's. One k-point can split bonds that should be equal, by as much as 6% for a soft centre in a narrow gap, and so a splitting of that size doesn't show a real distortion. A guest's move off its site may be false too. Orbitals are Kohn–Sham ones at the supercell's one k-point, which misses the band edges, and count from that functional's own valence-band top with no correction for the cell's charge, so they aren't transition levels. The nearest atoms needn't all be bonded.", "host_band_edges_on_r²SCAN's_structure_with_the_mean_potentials_aligned": {"r²SCAN": {"valence_band_top_eV": 0.0, "conduction_band_bottom_eV": 3.81}, "HSE06": {"valence_band_top_eV": -0.63, "conduction_band_bottom_eV": 3.9}}, "host_static_permittivity_in_r²SCAN_principal_values": [8.3, 8.3, 9.5], "r²SCAN": {"moments_and_shares": "within VASP's atomic spheres", "by_charge": {"+3": {"nearest_atoms_Å": {"N": [1.94, 1.95, 1.95, 2.08, 2.2, 2.2], "Al": [2.23, 2.23, 2.25]}, "largest_move_of_a_host_atom_Å": 0.28, "the_cell's_moment_μB": 1, "moment_on_the_guest_μB": 0.98, "highest_filled_orbital": {"eV": 0.05, "percent_on_the_guest": 66}, "lowest_empty_orbital": {"eV": 1.44, "percent_on_the_guest": 89}}, "+2": {"nearest_atoms_Å": {"N": [1.87, 2.2, 2.2, 2.29, 2.29], "Al": [2.33]}, "largest_move_of_a_host_atom_Å": 0.92, "the_cell's_moment_μB": 4, "moment_on_the_guest_μB": 3.29, "highest_filled_orbital": {"eV": 0.88, "percent_on_the_guest": 88}, "lowest_empty_orbital": {"eV": 2.47, "percent_on_the_guest": 86}}, "+1": {"nearest_atoms_Å": {"N": [2.0, 2.25, 2.24, 2.29, 2.29], "Al": [2.34, 2.38, 2.38, 2.46, 2.46]}, "largest_move_of_a_host_atom_Å": 0.84, "the_cell's_moment_μB": 3, "moment_on_the_guest_μB": 2.7, "highest_filled_orbital": {"eV": 2.34, "percent_on_the_guest": 86}, "lowest_empty_orbital": {"eV": 3.97, "percent_on_the_guest": 84}}, "0": {"nearest_atoms_Å": {"N": [1.86, 1.86], "Al": [2.15, 2.25]}, "largest_move_of_a_host_atom_Å": 1.02, "the_cell's_moment_μB": 2, "moment_on_the_guest_μB": 1.96, "highest_filled_orbital": {"eV": 2.56, "percent_on_the_guest": 90}, "lowest_empty_orbital": {"eV": 4.23, "percent_on_the_guest": 78}}}}, "HSE06": {"moments_and_shares": "Hirshfeld's and Voronoi's, in our DFT code", "by_charge": {"+2": {"nearest_atoms_Å": {"N": [1.88, 2.19, 2.19, 2.27, 2.27]}, "largest_move_of_a_host_atom_Å": 0.93, "the_cell's_moment_μB": 4, "moment_on_the_guest_μB": 3.34, "highest_filled_orbital": {"eV": 0.2, "percent_on_the_guest": 71}, "lowest_empty_orbital": {"eV": 4.14, "percent_on_the_guest": 68}}, "+1": {"nearest_atoms_Å": {"N": [2.01, 2.24, 2.24, 2.29, 2.29], "Al": [2.35, 2.37, 2.37, 2.47, 2.47]}, "largest_move_of_a_host_atom_Å": 0.85, "the_cell's_moment_μB": 3, "moment_on_the_guest_μB": 2.67, "highest_filled_orbital": {"eV": 2.04, "percent_on_the_guest": 71}, "lowest_empty_orbital": {"eV": 5.26, "percent_on_the_guest": 7}}, "0": {"nearest_atoms_Å": {"N": [1.85, 1.85], "Al": [2.15, 2.26]}, "largest_move_of_a_host_atom_Å": 1.02, "the_cell's_moment_μB": 2, "moment_on_the_guest_μB": 1.94, "highest_filled_orbital": {"eV": 2.33, "percent_on_the_guest": 64}, "lowest_empty_orbital": {"eV": 5.39, "percent_on_the_guest": 3}}}}, "DD-RSH-CAM": {"moments_and_shares": "Hirshfeld's and Voronoi's, in our DFT code", "by_charge": {"+3": {"nearest_atoms_Å": {"N": [1.9, 1.92, 1.92, 2.18, 2.32, 2.32], "Al": [2.33, 2.33, 2.36]}, "largest_move_of_a_host_atom_Å": 0.33, "the_cell's_moment_μB": 5, "moment_on_the_guest_μB": 4.05, "highest_filled_orbital": {"eV": -0.29, "percent_on_the_guest": 1}, "lowest_empty_orbital": {"eV": 4.37, "percent_on_the_guest": 64}}, "+2": {"nearest_atoms_Å": {"N": [1.93, 2.2, 2.2, 2.26, 2.26], "Al": [2.38]}, "largest_move_of_a_host_atom_Å": 0.96, "the_cell's_moment_μB": 4, "moment_on_the_guest_μB": 3.54, "highest_filled_orbital": {"eV": -0.22, "percent_on_the_guest": 7}, "lowest_empty_orbital": {"eV": 5.89, "percent_on_the_guest": 13}}, "+1": {"nearest_atoms_Å": {"N": [2.05, 2.25, 2.25, 2.29, 2.29], "Al": [2.36, 2.36, 2.36, 2.49, 2.49]}, "largest_move_of_a_host_atom_Å": 0.87, "the_cell's_moment_μB": 3, "moment_on_the_guest_μB": 2.8, "highest_filled_orbital": {"eV": 1.93, "percent_on_the_guest": 71}, "lowest_empty_orbital": {"eV": 6.06, "percent_on_the_guest": 2}}}}}, "structure": {"host": {"relaxed_in": "r²SCAN", "relaxed_by": "our DFT code", "cell": {"a": 10.17, "b": 6.315, "c": 7.464, "beta": 132.77}, "sites": [["In", "2a", 0, 0, 0], ["Al", "2a", 0.0872, 0, 0.6678], ["Al", "2a", 0.5008, 0, 0.0076], ["Al", "2a", 0.5767, 0, 0.6676], ["Al", "4b", 0.2497, 0.2528, 0.5039], ["Al", "4b", 0.3373, 0.2498, 0.1753], ["N", "2a", 0.2086, 0, 0.0022], ["N", "2a", 0.277, 0, 0.6695], ["N", "2a", 0.6919, 0, 0.0059], ["N", "2a", 0.7506, 0, 0.6437], ["N", "4b", 0.0273, 0.2674, 0.1858], ["N", "4b", 0.439, 0.2528, 0.5054]], "starting_structure": "an ordered model of a disordered alloy, made by putting other elements into a structure from the Materials Project or the Crystallography Open Database and relaxing it with the learned potential PET-OMat"}, "defect_in_r²SCAN": {"supercell_vectors_Å": [[-5.07, 6.315, 5.478], [5.07, 6.315, -5.478], [-5.1, 6.315, -5.481]], "the_16_nearest_atoms_from_the_guest_by_charge_Å": {"+3": [["N", 1.05, 0.0, 1.63], ["N", 1.08, -1.41, -0.8], ["N", 1.08, 1.41, -0.8], ["N", -1.11, 0.0, -1.75], ["N", -1.3, 1.54, 0.88], ["N", -1.3, -1.54, 0.88], ["Al", -0.87, 1.78, -1.01], ["Al", -0.87, -1.78, -1.01], ["Al", -0.94, 0.0, 2.04], ["Al", 1.86, -1.62, 0.95], ["Al", 1.86, 1.62, 0.95], ["Al", 1.86, 0.0, -1.89], ["Al", -0.67, 3.18, 1.81], ["Al", -0.67, -3.18, 1.81], ["Al", -0.67, 0.0, -3.67], ["Al", -3.29, -1.58, 0.9]], "+2": [["N", 1.38, 0.0, -1.27], ["N", -1.61, -1.46, -0.27], ["N", -1.61, 1.46, -0.27], ["N", 0.97, -1.54, 1.39], ["N", 0.97, 1.54, 1.39], ["Al", -1.84, 0.0, -1.43], ["Al", -1.0, -1.66, 1.52], ["Al", -1.0, 1.66, 1.52], ["Al", 1.82, -1.68, -0.38], ["Al", 1.82, 1.68, -0.38], ["N", -1.59, 0.0, 2.18], ["Al", 1.71, 0.0, 2.34], ["In", -0.89, -3.12, -1.33], ["In", -0.89, 3.13, -1.33], ["Al", 1.6, 0.0, -3.17], ["N", 1.22, -3.15, -1.32]], "+1": [["N", 1.41, 0.0, -1.42], ["N", 0.96, -1.56, 1.3], ["N", 0.96, 1.56, 1.3], ["N", -1.69, -1.5, -0.38], ["N", -1.69, 1.5, -0.38], ["Al", -1.8, 0.0, -1.5], ["Al", -1.02, -1.65, 1.38], ["Al", -1.02, 1.65, 1.38], ["Al", 1.76, 1.64, -0.52], ["Al", 1.76, -1.64, -0.52], ["N", -1.64, 0.0, 2.08], ["Al", 1.67, 0.0, 2.23], ["In", -0.91, -3.12, -1.44], ["In", -0.91, 3.12, -1.44], ["Al", 1.59, 0.0, -3.27], ["N", 1.2, 3.16, -1.44]], "0": [["N", 1.66, 0.13, 0.83], ["N", -1.51, 0.13, -1.08], ["Al", -1.77, 0.18, 1.21], ["Al", 1.92, 0.17, -1.17], ["Al", -0.8, -1.5, -1.9], ["Al", -0.78, 1.75, -1.88], ["N", 1.18, -1.46, -1.94], ["N", 1.19, 1.78, -1.95], ["Al", 1.86, -1.45, 1.81], ["In", -0.74, -2.81, 0.83], ["N", -1.71, -1.43, 2.06], ["Al", 1.86, 1.73, 1.8], ["N", -1.72, 1.78, 2.07], ["In", -0.75, 3.15, 0.85], ["N", 1.38, -3.0, 0.87], ["Al", -3.4, 0.14, -1.06]]}}}, "notes": {"on all the methods": ["Charges from +4 to −2 were calculated, in a supercell of 64 atoms whose images lie 9.8 Å apart. There, at one mean-value k-point, away from Γ, VASP relaxed 192 defect structures with PBEsol, and then, with r²SCAN, the best at each charge that the defect held. A relaxation stops, often at its first step in the second functional, once it is predicted to gain under 4 meV more in the first or 8 meV in the second (16 after its first step), and that gain is counted. One that runs out of steps may have up to 50 meV left. The size correction (after Kumagai and Oba) uses a static permittivity of 8.3 to 9.5 by axis. Of the structures in PBEsol, 60 began from random places, at charges of +3, +2, +1, 0 and −1. Where PBEsol left other forms near the best there, the lowest few were relaxed in r²SCAN too. Last, four in PBEsol began from the best structure of a nearby charge. That stage, with its finds carried to nearby charges, lowered the first supercell's own state by 0.14 eV at +1, 0.49 eV at 0, 0.25 eV at −1 and 0.39 eV at −2. Since the first supercell's size can decide between close structures, one more of them, at a charge of +1, was relaxed in r²SCAN in a larger one too. No clearly lower state came of that. After all that, two more structures were supplied, since other runs of ours suggested a lower state or a further stable charge. At +2 and +1 there were two that we had reached by relaxations, at this charge or others, in a further search of spins on some of the structures that this study had found in PBEsol. Each was relaxed in r²SCAN in the first supercell and, if it was sound there, in the larger one, which decides. That lowered r²SCAN's own state by 0.31 eV at +2 and 0.33 eV at +1. Each form that we had reached so was also tried in PBEsol at any nearby charge where it seemed promising, and only the best were supplied.", "But for what was supplied, only its likeliest places and some random ones were calculated, so a lower one may have been missed.", "A guest that takes a host atom's site, and leaves that atom between the others, can count as this defect too, but the search often misses such forms. The values aren't compared with those of the two as separate defects, which may cost less.", "Only the nearest neighbours are listed, so longer bonds may be left out.", "Every value leaves out spin–orbit coupling, which in r²SCAN hardly changes the host's gap.", "The host was relaxed with its symmetry kept. On a coarser k-mesh that both codes took, VASP's gap with the supercell's PAW files differs from our DFT code's in HSE06 by −0.011 eV (−0.2%), and in DD-RSH-CAM by −0.041 eV (−0.8%). The conduction-band bottom is set by our DFT code's gap, so depths below it from VASP's cells would change by as much against VASP's own.", "DD-RSH-CAM's share of exact exchange comes from the electronic permittivity in r²SCAN, and wasn't made self-consistent. Fitted to the screening in the random-phase approximation on r²SCAN's bands, its inverse range is 1.43 Å⁻¹.", "The search can still miss a lower structure. In 91 settled defects of a random sample, twelve further random starting structures at each charge that they held lowered the least energy at some Fermi level by over 0.1 eV in 11, in r²SCAN's first supercell. The median of those falls was 0.4 eV (17% of the gap), and the largest 1.9 eV. Counting unstable charges too, 27 of 424 states fell by over 0.1 eV. This record's values include no such further random structures.", "At a charge of +1, 0, −1 and −2, the stage with random starts replaced the search's earlier state, for a gain of under 0.5 eV. That earlier state may not have gone on to any larger supercell or hybrid, where it could be the lower. ", "To scale any error here, 0.1 eV is 2.2% of this crystal's gap in HSE06. The tests and other runs of ours that the methods' notes cite mostly used earlier builds of the programs."], "on r²SCAN": ["Aligned by the mean electrostatic potential, HSE06's valence-band top lies 0.63 eV below r²SCAN's, and its conduction-band bottom 0.09 eV above r²SCAN's, whose gap is 3.81 eV with the supercell's settings. Unless it is said below, a deep level stays put while those edges move, so its depth changes by that edge's shift.", "With r²SCAN, VASP also relaxed the states that are stable or nearly so in a larger supercell, of 128 atoms whose images lie 12.0 Å apart, and corrected them likewise. That changed their energies by +0.01 eV at +3, −0.05 eV at +2, +0.04 eV at +1, +0.24 eV at 0 and +0.42 eV at −1. The results include those changes, while the structures and the relaxation that follows a capture are the first cell's. Any other charge takes the change of the nearest one that was repeated. Counting from the valence-band top, the first cell alone gave (+3/+2) at 0.50 eV; (+2/+1) at 2.33 eV; (+1/0) at 3.56 eV. A still larger cell might move (+1/0) by up to as much again, either way.", "No negative state was found to be stable in the gap (though the crossing (0/−1) lies only 0.26 eV inside the conduction band).", "At a charge of +2, with four unpaired electrons and 87% of the atoms' spin on one Fe, it has 3 N at 1.87 to 2.20 Å, and one Al atom has moved 0.9 Å away from it. At a charge of +1, with three unpaired electrons and 92% of the atoms' spin on one Fe, it has 5 N at 2.00 to 2.29 Å and 3 Al at 2.34 to 2.38 Å, and one Al atom has moved 0.8 Å away from it. At a charge of +3, with one unpaired electron and 91% of the atoms' spin on one Fe, it has 6 N at 1.94 to 2.20 Å and 3 Al at 2.23 Å. At a charge of 0, with two unpaired electrons and 91% of the atoms' spin on one Fe, it has 2 N at 1.86 Å and 2 Al at 2.15 to 2.25 Å, and one Al atom has moved 1.0 Å away from it.", "By these energies the crystal can't form from N₂ at 1000 K and 1 bar (−1.03 eV for N), so, of the growths that its competing phases allow, the one that needs the least of that gas is taken, whether or not it is the best. These energies put the crystal 45 meV per atom above its competing phases of other formulas, so it is taken as level with them, which narrows the chemical potentials' range or fixes them. From its element at 0 K, whatever else that would form, it costs 0.11 eV less.", "At a charge of +1 the defect can capture a hole from the valence-band top, which frees 2.42 eV. The atoms then move, by 1.3 amu^½ Å in mass-weighted distance, and give 0.68 eV to phonons, so the emission peaks at 1.74 eV. Of that relaxation, 0.20 eV is the correction for the cell's size, mostly for the ions' polarisation beyond it. The motion and its forces are only those within the cell. By the forces that set off that motion, the phonons' mean energy is 79 meV, and so the Huang–Rhys factor is 8.5. That makes the band 0.55 eV wide at half its height in the cold, and 0.57 eV at 300 K. The two states' parabolas cross 1.1 eV up, which is the classical barrier to capture without light. Any error in HSE06's gap passes into these energies. Stiff modes rule the phonons' mean energy, so the Huang–Rhys factor is a lower bound. This isn't the light of a transition within Fe's own d or f shells, which wasn't calculated. In our tests of an earlier version of this method in GaN, emission peaks were 0.15 to 0.9 eV too low, or 4 to 26% of its gap.", "Where Fe has a partly filled d or f shell, its levels are less sure, since r²SCAN misplaces such a shell.", "With the Fermi level less than 0.11 eV above the valence-band top its energy is below zero, so it would form until it had pushed the Fermi level back.", "At a charge of +4, where it isn't stable, the last carriers may be the band's own, which only so small a cell holds near the defect. The size correction reaches 4.3 eV in the first supercell, so the energy at a charge of +4 and +3 is less sure. The level (+3/+2) lies inside r²SCAN's own valence band, and would leave the gap if it moved with that edge to HSE06's. HSE06 often makes so wide a gap too narrow, by a few tenths of an eV or, in the widest, by over 2 eV, so levels may lie further from one edge or both than is given, and one just inside the true gap may be missed. The edges' error also passes into the formation energies of charged states, and of those with a shallow or localised carrier.", "The chemical potentials rest on energies at 0 K in r²SCAN, by our DFT code, of the elements, the host and any competing phases, each relaxed within its symmetry and searched for lower magnetic states in small cells. Those phases were picked from lists of known and predicted crystals by earlier calculations and learned potentials' estimates, so one may have been missed. Unmeasured cells that seem to be only the host with a little of the guest weren't counted."], "on HSE06": ["Our DFT code then relaxed the perfect cell and 13 of the defect's structures in HSE06, on the same lattice. The perfect cell's atoms moved by up to 0.01 Å, which gained 0.01 eV, and the defect's structures were given the same moves beforehand. The valence-band top and the gap of 4.54 eV are HSE06's by our DFT code for the crystal's own cell, whose atoms were relaxed likewise, but on a k-mesh and with its symmetry kept. That widened the gap by 0.01 eV.", "At each structure's end our DFT code searched for a lower electronic state, with the net spin free. The atoms were held in that search, so it can miss a state that is lower only once they have moved. For the states that count it found none more than 0.03 eV lower.", "At a charge of +3 the defect was also relaxed from the structure and spin that it has in DD-RSH-CAM, which gave no clearly lower state that it holds tightly. At a charge of +2 the defect was also relaxed from the structure and spin that it has in DD-RSH-CAM, which gave no clearly lower state that it holds tightly. At a charge of −1 the defect was also relaxed from the structure and spin that it has in DD-RSH-CAM, which gave no clearly lower state that it holds tightly. Last, this hybrid relaxed the defect straight from each supplied structure. At +2 and +1 that gave the state that counts, whose gain on relaxing is from there.", "With r²SCAN, VASP also relaxed the states that are stable or nearly so in a larger supercell, of 128 atoms whose images lie 12.0 Å apart, and corrected them likewise. That changed their energies by +0.01 eV at +3, −0.05 eV at +2, +0.04 eV at +1, +0.24 eV at 0 and +0.42 eV at −1. HSE06 wasn't run in that cell, and its energies at those charges are given the same changes. A still larger cell might move a level by up to as much again, either way. Any other charge takes the change of the nearest one that was repeated.", "As the Fermi level rises through the gap, the defect's charge goes from +2 to +1, then 0. (+2/+1) lies 2.46 eV above the valence-band top and 2.08 eV below the conduction-band bottom. (+1/0) lies 4.04 eV above the valence-band top and 0.50 eV below the conduction-band bottom. No negative state was found to be stable in the gap (though the crossing (0/−1) lies only 0.46 eV inside the conduction band).", "Counting from the valence-band top, the study from r²SCAN's energies, in HSE06's gap of 4.53 eV on r²SCAN's structure, has (+3/+2) at 0.43 eV; (+2/+1) at 2.42 eV; (+1/0) at 3.76 eV.", "At a charge of +2, with four unpaired electrons and 83% of the atoms' spin on one Fe, it has 5 N at 1.88 to 2.27 Å, and one Al atom has moved 0.9 Å away from it. At a charge of +1, with three unpaired electrons and 89% of the atoms' spin on one Fe, it has 5 N at 2.01 to 2.29 Å and 3 Al at 2.36 Å, and one Al atom has moved 0.8 Å away from it. At a charge of 0, with two unpaired electrons and 87% of the atoms' spin on one Fe, it has 2 N at 1.85 Å and 2 Al at 2.15 to 2.26 Å, and one Al atom has moved 1.0 Å away from it.", "The defect's own relaxation in HSE06 gained 0.03 eV at +4, 0.02 eV at +3, 0.02 eV at +2, 0.01 eV at +1, 0.01 eV at 0, 0.02 eV at −1 and 0.02 eV at −2.", "At a charge of +1 the defect can capture a hole from the valence-band top, which frees 2.46 eV. The atoms then move, by 1.3 amu^½ Å in mass-weighted distance, and give 0.71 eV to phonons, so the emission peaks at 1.76 eV. Of that relaxation, 0.20 eV is the correction for the cell's size, mostly for the ions' polarisation beyond it. The motion and its forces are only those within the cell. By the forces that set off that motion, the phonons' mean energy is 82 meV, and so the Huang–Rhys factor is 8.6. That makes the band 0.57 eV wide at half its height in the cold, and 0.59 eV at 300 K. The two states' parabolas cross 1.1 eV up, which is the classical barrier to capture without light. Any error in HSE06's gap passes into these energies. Stiff modes rule the phonons' mean energy, so the Huang–Rhys factor is a lower bound. This isn't the light of a transition within Fe's own d or f shells, which wasn't calculated. This hybrid's light, as it's calculated here, wasn't checked against measurement.", "Where Fe has a partly filled d or f shell, its levels are less sure, since its starting structures and spins come mostly from semilocal functionals, and a hybrid too can misplace such a shell.", "HSE06 often makes so wide a gap too narrow, by a few tenths of an eV or, in the widest, by over 2 eV, so levels may lie further from one edge or both than is given, and one just inside the true gap may be missed."], "on DD-RSH-CAM": ["Our DFT code then relaxed the perfect cell and 15 of the defect's structures in DD-RSH-CAM, on the same lattice. The perfect cell's atoms moved by up to 0.01 Å, which gained 0.01 eV, and the defect's structures were given the same moves beforehand. The valence-band top and the gap of 5.22 eV are DD-RSH-CAM's by our DFT code for the crystal's own cell, whose atoms were relaxed likewise, but on a k-mesh and with its symmetry kept. That widened the gap by 0.01 eV. DD-RSH-CAM's share of exact exchange falls from 100% at short range to 22% at long range, which is the inverse of the crystal's electronic permittivity, and is half way between at 0.3 Å.", "At each structure's end our DFT code searched for a lower electronic state, with the net spin free. The atoms were held in that search, so it can miss a state that is lower only once they have moved. At a charge of +4 the state that counts is that search's, with four unpaired electrons, and lies 0.72 eV below the state with two unpaired electrons from which the search began, which is part of its gain on relaxing. At a charge of +3 the state that counts is that search's, with five unpaired electrons, and lies 1.29 eV below the state with one unpaired electron from which the search began, which is part of its gain on relaxing.", "At a charge of +3 the defect was also relaxed from the structure and spin that it has in HSE06, which gave no clearly lower state that it holds tightly. At a charge of +2 the defect was also relaxed from the structure and spin that it has in HSE06, which gave no clearly lower state that it holds tightly. At a charge of −1 the defect was also relaxed from the structure and spin that it has in HSE06, which gave no clearly lower state that it holds tightly. Last, this hybrid relaxed the defect straight from each supplied structure. At +2 and +1 that gave the state that counts, whose gain on relaxing is from there.", "With r²SCAN, VASP also relaxed the states that are stable or nearly so in a larger supercell, of 128 atoms whose images lie 12.0 Å apart, and corrected them likewise. That changed their energies by +0.01 eV at +3, −0.05 eV at +2, +0.04 eV at +1, +0.24 eV at 0 and +0.42 eV at −1. DD-RSH-CAM wasn't run in that cell, and its energies at those charges are given the same changes. A still larger cell might move a level by up to as much again, either way. Any other charge takes the change of the nearest one that was repeated.", "As the Fermi level rises through the gap, the defect's charge goes from +3 to +2, then +1, then 0. (+3/+2) lies 0.12 eV above the valence-band top and 5.09 eV below the conduction-band bottom. (+2/+1) lies 3.66 eV above the valence-band top and 1.56 eV below the conduction-band bottom. (+1/0) isn't settled: at a charge of 0, a further electron may well be held like the one before it, but this method can't show by how much. It isn't known whether the defect can turn negative.", "Counting from the valence-band top, the study from r²SCAN's energies, in HSE06's gap of 4.5 eV, has (+3/+2) at 0.43 eV; (+2/+1) at 2.42 eV; (+1/0) at 3.76 eV. That puts (+3/+2) 4.10 eV, (+2/+1) 2.11 eV and (+1/0) 0.77 eV below HSE06's conduction-band bottom.", "At a charge of +2, with four unpaired electrons and 88% of the atoms' spin on one Fe, it has 5 N at 1.93 to 2.26 Å, and one Al atom has moved 1.0 Å away from it. At a charge of +3, with five unpaired electrons and 81% of the atoms' spin on one Fe, it has 6 N at 1.90 to 2.32 Å. At a charge of +1, with three unpaired electrons and 93% of the atoms' spin on one Fe, it has 5 N at 2.05 to 2.29 Å and 5 Al at 2.36 to 2.49 Å, and one Al atom has moved 0.9 Å away from it.", "The defect's own relaxation in DD-RSH-CAM gained 0.75 eV at +4, 1.33 eV at +3, 0.06 eV at +2, 0.03 eV at +1, 0.04 eV at 0, 0.32 eV at −1 and 0.49 eV at −2.", "At a charge of +1 the defect can capture a hole from the valence-band top, which frees 3.66 eV. The atoms then move, by 1.2 amu^½ Å in mass-weighted distance, and give 0.79 eV to phonons, so the emission peaks at 2.87 eV. Of that relaxation, 0.20 eV is the correction for the cell's size, mostly for the ions' polarisation beyond it. The motion and its forces are only those within the cell. By the forces that set off that motion, the phonons' mean energy is 83 meV, and so the Huang–Rhys factor is 9.6. That makes the band 0.60 eV wide at half its height in the cold, and 0.63 eV at 300 K. The two states' parabolas cross 2.6 eV up, which is the classical barrier to capture without light. Any error in DD-RSH-CAM's gap passes into these energies. Stiff modes rule the phonons' mean energy, so the Huang–Rhys factor is a lower bound. This isn't the light of a transition within Fe's own d or f shells, which wasn't calculated. This hybrid's light, as it's calculated here, wasn't checked against measurement.", "Where Fe has a partly filled d or f shell, its levels are less sure, since its starting structures and spins come mostly from semilocal functionals, and a hybrid too can misplace such a shell. That near the valence-band top, and at so high a charge, (+3/+2) may not lie in the gap at all, given the error of the correction for the cell's size.", "These further numbers aren't settled. By DD-RSH-CAM's own states, at +4, +3, +2, +1, 0, −1 and −2, (+1/0) lies 0.09 eV inside the conduction band."]}, "run_times": ["HSE06 single point, with a search for lower states, in our DFT code (64 atoms): 89 s on 8 vCPUs (AMD EPYC).", "HSE06 relaxation, with a search for lower states, in our DFT code, 12 runs (64 to 65 atoms): 68 to 1,723 s each on 8 vCPUs (AMD EPYC, Intel Xeon).", "HSE06 band edges of the host in our DFT code (16 atoms): 20 s on 16 vCPUs (AMD EPYC).", "HSE06 relaxation of the host's own cell in our DFT code (16 atoms): 82 s on 8 vCPUs (Intel Xeon).", "HSE06 band edges of the host in our DFT code (16 atoms): 69 s on 8 vCPUs (Intel Xeon).", "DD-RSH-CAM single point, with a search for lower states, in our DFT code (64 atoms): 201 s on 8 vCPUs (AMD EPYC).", "DD-RSH-CAM relaxation, with a search for lower states, in our DFT code, 14 runs (64 to 65 atoms): 85 to 6,171 s each on 8 vCPUs (AMD EPYC, Intel Xeon).", "DD-RSH-CAM band edges of the host in our DFT code (16 atoms): 29 s on 16 vCPUs (AMD EPYC).", "DD-RSH-CAM relaxation of the host's own cell in our DFT code (16 atoms): 123 s on 8 vCPUs (Intel Xeon).", "DD-RSH-CAM band edges of the host in our DFT code (16 atoms): 55 s on 8 vCPUs (Intel Xeon).", "HSE06 relaxation, with a search for lower states, in our DFT code, 2 runs (65 atoms): 20 to 23 s each on one H100.", "HSE06 single point, with a search for lower states, in our DFT code (65 atoms): 14 s on one H100.", "DD-RSH-CAM relaxation, with a search for lower states, in our DFT code, 2 runs (65 atoms): 34 to 36 s each on one H100.", "DD-RSH-CAM single point, with a search for lower states, in our DFT code (65 atoms): 30 s on one H100.", "HSE06 single point of a reference in our DFT code (1 atoms): 76 s on 8 vCPUs (AMD EPYC).", "r²SCAN single point, with a search for lower states, in our DFT code, 5 runs (64 to 65 atoms): 17 to 138 s each on 8 vCPUs (AMD EPYC, AMD EPYC 9755, Intel Xeon).", "r²SCAN single point of a reference in our DFT code (1 atoms): 4 s on 8 vCPUs (AMD EPYC)."]}